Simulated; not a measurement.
{"formula": "LaRh5Sb2", "space_group": "Immm", "property": "Bader charges", "method": {"name": "r²SCAN, with Bader's analysis of the density", "program": "our DFT code", "known_error": "In our tests on over 100 crystals, our DFT code's and VASP's mean charges of an element differed by 0.01 e in the median, and by about 0.3 e at most, in perchlorates, where our DFT code's match a calculation with all the electrons."}, "notes": ["Sites are numbered by element in the order of the structure's list, and are given only where an element's atoms differ by 0.05 e or more.", "A Bader charge is not an oxidation state: in a salt it's usually smaller, and in an alloy it also counts how the atoms share the space.", "Our own script averages the atoms' charges, and gives any maximum of the density on a bond between two like atoms of a non-metal or metalloid to those atoms.", "Electrons between the atoms, as in an electride, count as an atom's unless the density has a maximum there.", "The values leave out spin–orbit coupling."], "values": {"mean_charges_e": {"La": 1.59, "Rh": -0.47, "Sb": 0.38}, "charges_of_unlike_sites_e": {"Rh1": -0.34, "Rh2": -0.5}, "mean_basin_volumes_Å3": {"La": 21.4, "Rh": 18.2, "Sb": 18.4}}, "structure": {"cell": {"a": 4.001, "b": 7.166, "c": 10.412}, "sites": [["La", "2a", 0, 0, 0], ["Rh", "2d", 0.5, 0, 0.5], ["Rh", "8l", 0, 0.1933, 0.365], ["Sb", "4j", 0.5, 0, 0.2569]], "relaxed_in": "r²SCAN", "starting_structure": "a calculated one from the Alexandria database"}, "ground_state": {"method": "r²SCAN", "program": "our DFT code", "energy_above_hull_meV_per_atom": 73, "magnetic_order": "none"}, "run_times": {"this_property": ["Our DFT code, r²SCAN single point with Bader charges (8 atoms, 576 k-points): 33 s on 4 vCPUs (AMD EPYC)."]}}